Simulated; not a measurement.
{"film": "amorphous In–Ga–Zn oxide (In:Ga:Zn = 5:1:6)", "defect": "one added O", "series": "Added O atoms in amorphous In–Ga–Zn oxide (In:Ga:Zn = 5:1:6), from site to site", "method": "Plane-wave PAW DFT in our DFT code, at the one k-point (¼, ¼, ¼) and at the film's own fixed lattice. r²SCAN found the structures, with the middle of a smooth cutoff at 330 eV in the searches and then at 540 eV. HSE06, DD-PBE0 and HISS are single points at those structures, at 510 eV. DD-PBE0 has 1/ε∞ = 0.256 of exact exchange, by the film's calculated ε∞, and HISS is a double range-separated hybrid. An even number of electrons was relaxed without spin, and then tested for a lower magnetic state in r²SCAN, but in the hybrids only at a peroxide's saddles with a narrow gap. \"HSE06, relaxed\" is no single point, but has each structure converged again in HSE06. At each charge DFT relaxed starting structures about the site. Where a first round of those gave a form of the wanted sort, with an even number of electrons, a learned potential proposed more. The lowest form of that sort was taken, which needn't be the lowest in the cell. Where hops were searched, it then settled, step by step, into any lower minimum that it reaches with its charge kept, either over less than 0.2 eV or, if that minimum is no hop away, by a way no higher than its lowest hop. The film wasn't annealed about it. At −2 the added O is an oxide ion like the rest, and is taken to be the one that is left over when all O are matched to the perfect film's sites by the least movement. At 0 two O are bonded, as a peroxide. The first starts lay within about 3.5 Å of the chosen O, and were followed wherever they relaxed to. The charge −1, which has one hole within 4.2 Å of the added O, was searched from their forms. A single hole counts as trapped if two atoms have at least 0.45 of its spin in r²SCAN, by Hirshfeld's moments. r²SCAN tends to spread a hole, and to distort the film too little about it. It may find none where a hybrid would, and the hybrids' single points may bind one too weakly. That, or a missed form, would make the correlation energy U too low. So a hole was also relaxed in HSE06 directly, with the metals pushed back from one O near the defect, and the spin set there. It began from r²SCAN's lowest minimum, or from the form with no hole, and r²SCAN's starts may include its result. In \"HSE06, relaxed\", levels and comparisons between sites take the lower of the two forms, unless that hole went over 4.2 Å away. Where it's over 0.1 eV the lower, those comparisons leave out the other methods' values that involve this charge, as a film's means always do. They leave out those values in every method where HSE06's hole didn't stay at the defect, and r²SCAN's lies over 0.2 eV above one that spread or went elsewhere. A formation energy has the Fermi level at the same method's conduction edge, counts O from ½O₂ at rest, and has Kumagai and Oba's correction for a charge's images. A level (q/q′) is the Fermi level at which those charges' lowest forms tie. Unless they say otherwise, levels are counted from the same method's conduction edge in the perfect cell, with its atoms at rest, so a positive one is in the band. The valence edge is that cell's highest filled level, and a level under it means that the holes would rather be in the band. Two charges' forms may lie at different places, and what is calculated from both then includes the energy of that move. The edges are from a 2×2×2 mesh through Γ. Electrons that spread over more than a quarter of the atoms are the band's, and give no value. Atoms' charges and spins, lengths and harmonic wavenumbers are r²SCAN's, the last with all but the defect's own atoms held. A free energy adds the ideal gases, those atoms' modes and an O₂'s spin states, less the chosen O's three modes for each O of the film that those atoms include or replace, and no other change in the film's vibrations or edges. To see whether the glass itself had relaxed, each of r²SCAN's forms was undone and relaxed, which can miss a gain. A form one hop away wasn't, and may include one. It's the end of a hop that was recorded, and others may end lower. In, Ga and Zn count as bonded to O, F or N within 2.65, 2.35 and 2.5 Å, and to Cl within 0.35 more. Two anions are bonded within 2.1 Å, or 2.3 with Cl. A metal's count of O leaves out an added O₂. Its bond to O is broken or made if it passes that length by 0.15 Å on both sides. Coordinates are in Å from the middle of the defect's anions, or from the O that has most of a lone hole, as are a form's distances to the chosen site and to other forms. The film's change leaves out any atom that is added or taken out, with its bonds.", "film's_making": "The film is modelled by 7 cubic, periodic and stoichiometric cells of 162 atoms, with no surface and no hydrogen of their own. A learned potential cooled each from a melt, at 10 K/ps from 1,900 to 700 K, at no pressure. 1 more of this film's cells was dropped for beginning to crystallise. r²SCAN relaxed the cells to zero pressure, though a cube keeps a shear stress of about 1 GPa, and aged them: it put a vacancy (neutral, and +2) or a proton at each O, or a hydride beside each metal atom, relaxed, undid that and relaxed again, and kept any form that was over 0.04 eV lower with no O–O or metal–metal bond. A wider search can still find lower ones. A sputtered or ALD film isn't made so, and its structure may differ.", "known_errors": "At 30 sites of ten such defects in three compositions, r²SCAN's search was repeated with up to twice the starts and other random shakes. Of their 55 forms, 51 kept their energy within 0.05 eV. The other four differed by 0.3 to 0.5 eV (20 to 35% of r²SCAN's mean gap), two each way, so a search can miss a lower form. In cells four times as large, relaxed again in r²SCAN at the lower cutoff and with no new search, 55 formation energies moved by 0.13 eV, and 39 levels by 0.12 (root mean squares; both about 9% of that gap). Those of charged added O, of two holes and of two trapped electrons moved by up to 0.5. At the same structures, 16 r²SCAN levels differed in VASP by 0.04 eV, and 47 formation energies by 0.08 (root mean squares; 3 and 6% of that gap). From each method's conduction edge, 27 two-electron levels of added O, and of N, F or Cl in an O's place, lay on average 0.60 eV higher in r²SCAN than in the RPA with G₀W₀'s edge, and 0.42 higher in HSE06 (20 and 14% of G₀W₀'s gap). DD-PBE0's and HISS's differed from the RPA's by 2 and 4% of it (root mean squares).", "lab_check": "No energy or level of this defect in an amorphous film was compared with a measurement, so those and their trends with composition are unchecked. We found no sound measured energy of a peroxide of In, Ga or Zn. In crystals, the enthalpies of making Li₂O₂, SrO₂ and BaO₂ from their metals' oxides and O₂ were compared with measured ones, at 298 K and with r²SCAN's harmonic modes. HSE06's were too high by 0.29 eV for each added O (a root mean square; 49% of their size), which misses our bar of 0.2 eV, DD-PBE0's by 49%, HISS's by 41% and r²SCAN's by 27%. HSE06's changes between metals were off by 17% of the measured changes, within our bar of 50%. HSE06's gap of amorphous InGaZnO₄ is 21% under measured ones, and DD-PBE0's and HISS's are 8 to 9% over.", "cell": {"atoms": "In30 Ga6 Zn36 O90", "side_Å": 12.78, "film's_density_g/cm³": 6.14}, "site": "cell 5, site 148, an O that was chosen at random, apart from its cell's others", "cell's_gap_eV": {"r²SCAN": 1.11, "HSE06": 2.16, "DD-PBE0": 2.91, "HISS": 3.03, "HSE06, relaxed": 2.22}, "calculated_static_permittivity_in_the_correction": 13.6, "charges": [{"charge": "0", "starting_structures": "42", "it_is": "a peroxide ion", "bonds": ["O–O at 1.519 Å"], "its_anions": [{"atom": "O", "its_metals_(and_how_many_O_each_has)": "Ga at 1.88 Å (4 O), In at 2.37 Å (6 O)", "Bader_charge_e": -0.73}, {"atom": "O", "its_metals_(and_how_many_O_each_has)": "Zn at 2.01 Å (4 O), Zn at 2.12 Å (5 O), In at 2.36 Å (6 O)", "Bader_charge_e": -0.73}], "from_the_chosen_site_Å": 2.83, "film's_change": {"furthest_move": "O by 0.55 Å", "move_over_0.5_Å": "1 O", "bonds_broken": "1 Ga–O", "bonds_made": "1 Zn–O"}, "atoms_within_3.5_Å_xyz": "O -0.42 -0.42 -0.47; O 0.42 0.42 0.47; Ga 1.02 -1.03 -1.51; In -1.73 1.38 0.33; Zn 1.26 1.78 -0.74; Zn 0.07 -0.15 2.48; O -0.52 2.39 -1.29; O -0.31 -2.05 1.98; O 2.31 0.28 -1.83; O -1.62 0.85 2.38; O 1.53 -2.57 -0.64; In -1.91 -2.49 0.77; O 1.80 0.65 2.78; O -3.37 0.42 -0.45; O 0.26 -1.55 -3.10", "its_own_atoms'_wavenumbers_cm⁻¹": [828, 503, 473, 260, 229, 199], "formation_energy_eV": {"r²SCAN": 1.13, "HSE06": 1.4, "DD-PBE0": 1.4, "HISS": 1.41, "HSE06, relaxed": 1.38}, "to_add_for_a_free_energy_eV": {"against": "0.2 bar of O₂"}}, {"charge": "−1", "starting_structures": "13, of which 3 spread the hole over many atoms", "its_anions": [{"atom": "O", "its_metals_(and_how_many_O_each_has)": "Zn at 2.03 Å (4 O), In at 2.18 Å (6 O)", "Bader_charge_e": -0.9, "spin": 0.64}], "atoms_with_at_least_0.1_of_the_hole's_spin": [{"atom": "O", "its_metals_(and_how_many_O_each_has)": "Zn at 2.03 Å (4 O), In at 2.18 Å (6 O)", "Bader_charge_e": -0.9, "spin": 0.64, "is_the_defect's_own_atom": true}, {"atom": "O", "its_metals_(and_how_many_O_each_has)": "Ga at 1.86 Å (5 O), Zn at 2.01 Å (5 O), In at 2.09 Å (5 O)", "Bader_charge_e": -1.14, "spin": 0.28, "from_the_first_Å": 2.31, "is_the_defect's_own_atom": false}], "from_the_chosen_site_Å": 4.15, "film's_change": {"furthest_move": "O by 1.07 Å", "move_over_0.5_Å": "4 O, 1 In and 1 Zn", "bonds_broken": "2 In–O and 2 Zn–O", "bonds_made": "2 In–O, 1 Ga–O and 2 Zn–O"}, "atoms_within_3.5_Å_xyz": "O 0.00 0.00 0.00; Zn 1.22 -1.61 0.15; In 1.00 0.76 -1.78; O 0.86 0.91 1.94; Zn -0.15 2.42 1.08; O 1.07 -1.58 -1.91; In -1.83 -2.15 0.66; Ga -0.54 0.14 2.89; O -1.90 -1.75 -1.45; O -1.71 1.44 2.00; O -1.15 1.12 -2.60; O 0.03 -3.11 0.46; O 2.83 -1.11 0.97; Ga -2.48 -0.08 -2.02; O -1.53 -1.42 2.62; O 2.97 1.04 -1.18; Ga -0.41 -2.67 -2.14; O -3.28 0.97 -0.71", "formation_energy_eV": {"r²SCAN": 0.07, "HSE06": 0.4, "DD-PBE0": 0.07, "HISS": 0.07, "HSE06, relaxed": 0.35}, "of_which_the_images'_correction_in_r²SCAN_eV": 0.1, "the_hole_as_it_relaxed_in_HSE06_directly,_with_that_method's_lengths_and_spins": {"its_anions": [{"atom": "O", "its_metals_(and_how_many_O_each_has)": "Zn at 2.05 Å (4 O), In at 2.17 Å (6 O)", "spin": 0.73}], "atoms_with_at_least_0.1_of_the_hole's_spin": [{"atom": "O", "its_metals_(and_how_many_O_each_has)": "Zn at 2.05 Å (4 O), In at 2.17 Å (6 O)", "spin": 0.73, "is_the_defect's_own_atom": true}, {"atom": "O", "its_metals_(and_how_many_O_each_has)": "Ga at 1.86 Å (5 O), Zn at 2.00 Å (5 O), In at 2.05 Å (5 O)", "spin": 0.2, "from_the_first_Å": 2.29, "is_the_defect's_own_atom": false}], "from_the_chosen_site_Å": 4.18, "from_the_other_charges'_forms_Å": {"0": 3.6, "−2": 0.3}, "film's_change": {"furthest_move": "O by 1.07 Å", "move_over_0.5_Å": "3 O, 1 Zn and 1 In", "bonds_broken": "2 In–O and 1 Zn–O", "bonds_made": "2 In–O and 1 Zn–O"}, "formation_energy_eV": {"HSE06, relaxed": 0.31}}}, {"charge": "−2", "starting_structures": "48", "it_is": "an oxide ion", "its_anions": [{"atom": "O", "its_metals_(and_how_many_O_each_has)": "Zn at 1.96 Å (4 O), In at 2.04 Å (5 O), Zn at 2.07 Å (5 O)", "Bader_charge_e": -1.25}], "from_the_chosen_site_Å": 4.23, "film's_change": {"furthest_move": "O by 1.19 Å", "move_over_0.5_Å": "4 O, 2 In and 2 Zn", "bonds_broken": "2 In–O and 3 Zn–O", "bonds_made": "4 In–O, 1 Ga–O and 3 Zn–O"}, "atoms_within_3.5_Å_xyz": "O 0.00 0.00 0.00; Zn 1.12 -1.52 0.50; In 1.11 0.63 -1.60; Zn 0.03 1.77 1.08; O 1.04 0.76 2.46; O -1.10 0.99 -2.43; Ga -2.30 -0.29 -1.75; O 1.38 -2.10 -1.53; O -1.80 -2.00 -1.21; O -1.55 1.19 2.26; In -1.81 -2.37 0.91; Ga -0.39 -0.09 3.24; O -3.16 0.74 -0.44; O 0.08 -3.25 0.65; O 2.85 -1.27 1.21; O 3.09 0.87 -0.97; O -0.91 3.24 -0.09; Zn -2.15 2.37 -1.22; Ga -0.25 -2.97 -1.71", "its_own_atoms'_wavenumbers_cm⁻¹": [506, 454, 318], "highest_filled_Kohn–Sham_level,_where_it's_over_the_valence_edge_and_lies_at_the_defect,_from_the_conduction_edge_eV": {"r²SCAN": -0.61, "HSE06": -1.69, "HSE06, relaxed": -1.76}, "formation_energy_eV": {"r²SCAN": -0.52, "HSE06": -0.47, "DD-PBE0": -1.13, "HISS": -1.21, "HSE06, relaxed": -0.54}, "of_which_the_images'_correction_in_r²SCAN_eV": 0.39, "to_add_for_a_free_energy_eV": {"against": "0.2 bar of O₂"}}], "between_the_charges'_forms_in_r²SCAN_Å": {"0 and −1": 3.6, "0 and −2": 3.5, "−1 and −2": 0.3}, "levels_from_the_conduction_edge_eV": {"(0/−2)": {"r²SCAN": -0.82, "HSE06": -0.94, "DD-PBE0": -1.26, "HISS": -1.31, "HSE06, relaxed": -0.96}, "(0/−1)": {"r²SCAN": -1.05, "HSE06": -1.0, "DD-PBE0": -1.33, "HISS": -1.34, "HSE06, relaxed": -1.07}, "(−1/−2)": {"r²SCAN": -0.59, "HSE06": -0.87, "DD-PBE0": -1.2, "HISS": -1.27, "HSE06, relaxed": -0.85}}, "those_levels_over_the_valence_edge_eV": {"(0/−2)": {"r²SCAN": 0.28, "HSE06": 1.23, "DD-PBE0": 1.65, "HISS": 1.73, "HSE06, relaxed": 1.26}, "(0/−1)": {"r²SCAN": 0.05, "HSE06": 1.16, "DD-PBE0": 1.58, "HISS": 1.69, "HSE06, relaxed": 1.14}, "(−1/−2)": {"r²SCAN": 0.52, "HSE06": 1.29, "DD-PBE0": 1.71, "HISS": 1.76, "HSE06, relaxed": 1.37}}, "correlation_energy_U,_the_second_electron's_level_less_the_first's_eV": {"r²SCAN": 0.46, "HSE06": 0.13, "DD-PBE0": 0.13, "HISS": 0.07, "HSE06, relaxed": 0.22}, "stablest_of_these_charges_at_the_conduction_edge,_before_any_hop": {"r²SCAN": "−2", "HSE06": "−2", "DD-PBE0": "−2", "HISS": "−2", "HSE06, relaxed": "−2"}, "those_methods_agree_on_it": true, "repeats": [{"method": "r²SCAN in VASP 6.6.1, with its usual PAW potentials (In_d, Ga_d, Zn and O), at 600 eV and at the same k-point and structures. Where a filled level lies within 0.5 eV of the conduction edge, the lower of a singlet and a triplet is taken. A charged cell's PBEsol start warns of BRMIX, as it begins from neutral atoms. The gases, the alignment, the gap and the edge are VASP's own, the last two from a run at Γ alone.", "cell's_gap_eV": 1.09, "formation_energy_by_charge_eV": {"0": 1.06, "−2": -0.68}, "level_(0/−2)_from_the_conduction_edge_eV": -0.87}], "notes": ["At charge −2, this is the form into which it settled while its hops were searched, 0.05 eV under the first search's lowest in r²SCAN.", "At charge −1, the film doesn't go back once the defect is undone, but in r²SCAN stays 0.21 eV over where it began.", "At charge −2, the film doesn't go back once the defect is undone, but in r²SCAN stays 0.21 eV over where it began."], "note_on_the_runs": "A run of rough relaxations has up to four, with the time of all and the steps of the longest.", "run_times": ["rough r²SCAN relaxations of a search, in our DFT code, 45 runs (162 to 163 atoms): 93 to 1,654 s each on 4 vCPUs (AMD EPYC, AMD EPYC 9755, Intel Xeon).", "relaxations with a learned potential, and not DFT, 2 runs (163 atoms): 6 to 8 s each on one shared H100.", "r²SCAN relaxation and single point, in our DFT code, 9 runs (162 to 163 atoms): 222 to 460 s each on 8 vCPUs (AMD EPYC, AMD EPYC 9755, Intel Xeon).", "single points in HSE06, DD-PBE0, HISS, with the search for lower states, in our DFT code, 5 runs (163 atoms): 40 to 88 s each on one H100.", "HSE06 relaxation and single point, in our DFT code, 7 runs (163 atoms): 21 to 47 s each on one H100.", "r²SCAN force constants by finite differences, in our DFT code, 4 runs (162 to 163 atoms): 160 to 349 s each on 8 vCPUs (AMD EPYC, AMD EPYC 9755).", "the molecule O₂ in each method, in our DFT code (2 atoms): 66 s on one H200.", "rough r²SCAN relaxations of a search, in our DFT code (162 atoms): 46 s on 8 vCPUs (AMD EPYC).", "r²SCAN relaxation and single point, in our DFT code (162 atoms): 17 s on one H200.", "single points in HSE06, DD-PBE0, HISS, with the search for lower states, in our DFT code (162 atoms): 48 s on one H200.", "HSE06 relaxation and single point, in our DFT code (162 atoms): 26 s on one H200.", "single points in r²SCAN, HSE06, DD-PBE0, HISS, with the search for lower states, in our DFT code (162 atoms): 128 s on one H200.", "single points in HSE06, with the search for lower states, in our DFT code (162 atoms): 34 s on one H200."]}